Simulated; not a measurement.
{"formula": "Rb2TaBr5Cl", "space_group": "I4mm", "property": "a calculation that gave no result", "of": {"calculation": "magnetocrystalline anisotropy", "settings": {"functional": "r2SCAN", "self-consistent": false}}, "method": {"name": "magnetocrystalline anisotropy, for the crystal as relaxed in r²SCAN+rVV10", "program": "dft"}, "notes": ["The remaining notes are on the crystal's structure and ground state.", "Without a U, the gap in r²SCAN+rVV10 of a compound with moments on an open d shell can be several times too narrow.", "The magnetic orders were compared without spin–orbit coupling, which is strong on Ta, and can change which is lowest.", "r²SCAN+rVV10 can choose the wrong magnetic order, or give one to a crystal that really has none."], "structure": {"cell": {"a": 7.603, "c": 9.796}, "sites": [["Rb", "4b", 0, 0.5, 0], ["Ta", "2a", 0, 0, 0.2476], ["Br", "2a", 0, 0, 0.5052], ["Br", "8c", 0.2412, 0.2412, 0.2501], ["Cl", "2a", 0, 0, 0.0069]], "relaxed_in": "r²SCAN+rVV10", "starting_structure": "a calculated one from the Alexandria database"}, "ground_state": {"method": "r²SCAN+rVV10", "program": "dft", "energy_above_hull_meV_per_atom": 0, "magnetic_order": "antiferromagnetic"}, "notes_on_the_results": {"notes": ["The anisotropy is not settled, since the spins' response to spin–orbit coupling could not be solved in second variation. Self-consistent runs, which don't need that response, weren't made."]}, "run_times": {"this_calculation": ["r²SCAN single point with force-theorem magnetic anisotropy, stopped by an error (18 atoms, 32 k-points, spin-polarised): 60 s on 16 vCPUs (AMD EPYC).", "r²SCAN single point (18 atoms, 32 k-points, spin-polarised): 64 s on 4 vCPUs (Intel Xeon).", "pymatgen, Ewald sums of magnetic dipoles: 1 s on 4 vCPUs (Intel Xeon).", "Together these used 20 vCPU-minutes."]}}